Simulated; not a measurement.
{"formula": "Ca2Mg6In3", "space_group": "P-62m", "property": "orbital make-up of the electronic states", "method": {"name": "r²SCAN, with Löwdin's projections of the states", "program": "our DFT code", "known_error": "In our tests on 61 crystals, our DFT code and VASP agreed within 0.05 eV on a centre and 1 point on a share nine times in ten, but another choice of orbitals often changes a share by 10 to 60% of itself, and typically moves a centre by 0.1 eV, or by 0.3 for an early metal's d and 0.7 for a metal's p."}, "notes": ["Our DFT code projects the states on free atoms' orbitals, made orthogonal by Löwdin's method, and our own script averages over energy, so counts and shares are approximate.", "A shell's centre is the mean energy of the middle 80% of its filled states, over all its element's atoms, and its marks are the means around their 10% and 90% points. Its count includes its share of the bonds, so a formally empty shell has one too.", "Energies are from the Fermi level, and states are counted down to −17 eV. A shell may have gaps between its marks, so its centre is a mean and needn't be a level. Weight in a distant band can pull a mark far out, and the centre too.", "Densities of states are of both spins, and are converged to about 5%, except beside narrow peaks and in dips. Those at the Fermi level are averaged over about 0.1 eV, so beside a steep edge they take in its tail.", "The rest of the states lies in shells that aren't named, such as most elements' outer s, or in no orbital, as between the atoms. Most metals' empty p shells aren't projected on, so their neighbours' counts and shares take in part of that weight.", "The empty d shell of Ca is projected on for the shares, and not for the counts.", "The d shell of Ca is wide enough to take in part of the neighbours' states, so its weight at the Fermi level can be too high.", "These states are calculated without spin–orbit coupling, which would split In 5p."], "values": {"filled_shells": {"In 5s": {"electrons_per_atom": 1.7, "centre_eV": -5.46, "lower_mark_eV": -6.9, "upper_mark_eV": -2.0}, "In 5p": {"electrons_per_atom": 3.5, "centre_eV": -1.71, "lower_mark_eV": -3.8, "upper_mark_eV": -0.3}}, "states_at_the_fermi_level_per_eV_per_atom": 0.51, "mean_states_per_eV_per_atom_in_ranges_from_the_fermi_level": {"−1.5 to 0 eV": 0.52, "−0.3 to 0 eV": 0.49, "0 to 0.3 eV": 0.48, "0 to 1.5 eV": 0.36}, "shares_at_the_fermi_level_percent": {"In 5p": 49, "Ca 3d": 18, "In 5s": 2, "the rest": 31}, "states_at_the_fermi_level_per_eV_per_atom_of_its_element": {"Ca 3d": 0.49, "In 5s": 0.038, "In 5p": 0.91}}, "structure": {"cell": {"a": 8.517, "c": 4.717}, "sites": [["Ca", "2c", "1/3", "2/3", 0], ["Mg", "3f", 0.2061, 0, 0], ["Mg", "3g", 0.7329, 0, 0.5], ["In", "3g", 0.3983, 0, 0.5]], "relaxed_in": "r²SCAN", "starting_structure": "a calculated one from the Alexandria database"}, "ground_state": {"method": "r²SCAN", "program": "our DFT code", "energy_above_hull_meV_per_atom": 92, "magnetic_order": "none"}, "notes_on_the_results": {"notes": ["Within 1.5 eV of the Fermi level the density of states, per eV and atom and averaged over about 0.1 eV, is highest (0.65) at −0.50 eV. It stays above half of that from −2.03 to +0.78 eV, which reaches beyond those 1.5 eV. Within 1.5 eV of the Fermi level it is lowest (0.30) at +1.40 eV."]}, "run_times": {"this_property": ["Our DFT code, r²SCAN single point with density of states, 2 runs (11 atoms, 200 k-points, 1,134-point k-mesh for the density of states): 18 to 28 s each on 16 vCPUs (AMD EPYC).", "Of these, the runs added for the analysis of the shells (methods run: r²SCAN) used 4.8 vCPU-minutes.", "Of these, the runs added for the analysis of the Fermi level (methods run: r²SCAN) used 7.5 vCPU-minutes.", "A calculation may also rest on runs that weren't added for it."]}}